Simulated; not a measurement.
{"formula": "ScNi4Bi", "space_group": "F-43m", "property": "optical response and colour of a metal", "method": {"name": "r²SCAN", "program": "dft", "known_error": "In our tests on 21 metals, its reflectance near 633 nm missed the measured one by 4 percentage points in the median, but by 19 to 28 in copper, TiN and AuAl₂, and in an earlier test by 38 in VN."}, "notes": ["The spectrum is that of independent particles, without local fields or spin–orbit coupling. The free electrons' damping isn't calculated, but taken as 0.1 eV. The transitions between bands are smeared by 0.1 eV, and their lifetimes, which would smooth peaks and dips, are left out.", "A reflectance is a flat surface's at normal incidence, and the colour is that of its mirror reflection in daylight. They and ε are means over polarisations. The film is free-standing and has that mean ε, and the sunlight is AM1.5G. The sphere is far smaller than the wavelength, and a value for a range is a mean over photon energy.", "These are the figures of the magnetic order that is given, and can change much with that order. The plasma energy and colour can be far off if the moments are false.", "The lowest plasmon is taken as the first energy at which ε₁ rises through zero with an ε₂ under 2, or under 5 if that zero is sharp. The strongest peak of energy loss can lie far higher. Over 8 eV ε₁ often grazes zero, so the plasmon can be many eV wide, and another zero could have counted. Its energy hasn't been tested against measurement."], "caution": "The crystal's structure or ground state is in some doubt; see the notes after the results.", "structure": {"cell": {"a": 6.95}, "sites": [["Sc", "4a", 0, 0, 0], ["Ni", "16e", 0.6259, 0.6259, 0.6259], ["Bi", "4c", 0.25, 0.25, 0.25]], "relaxed_in": "r²SCAN", "starting_structure": "a calculated one from the Alexandria database"}, "values": {"unscreened_plasma_energy_of_free_electrons_eV": 2.3, "lowest_plasmon_eV": 14.31, "interband_onset_eV": null, "reflectance_percent": {"450 nm": 62, "550 nm": 63, "633 nm": 65, "650 nm": 64}, "permittivity_at_633_nm": {"ε1": -4.0, "ε2": 38}, "interband_ε2": {"0.5 eV": 29, "0.75 eV": 40, "1 eV": 73, "1.25 eV": 51, "1.5 eV": 41, "2 eV": 36, "3 eV": 16, "5 eV": 9.7}, "plasmonic_quality_−ε1/ε2_at_633_nm": 0.11, "colour_CIELAB": {"L*": 84, "a*": 0, "b*": 1, "C*": 1}, "sunlight_absorbed_by_an_opaque_piece_percent": 37, "daylight_through_a_10_nm_film_percent": 14, "absorption_of_a_small_sphere_in_water_um2_per_um3": {"400 to 700 nm": 11, "700 to 1350 nm": 3.0}, "mean_interband_ε2_from_800_to_2500_nm": 47}, "ground_state": {"method": "r²SCAN", "program": "dft", "energy_above_hull_meV_per_atom": 144, "magnetic_order": "ferromagnetic", "kind_of_order_is_decided_in_this_method": false}, "notes_on_the_results": {"notes": ["The mean ε₁ first rises through zero at 0.33 eV, but with an ε₂ of 62 that is too damped to count as a plasmon. The lowest zero that is sharp, or has little loss, is the plasmon at 14.31 eV.", "Up to 8 eV, the mean ε₂ of the transitions between bands has a local peak of 73 at 1.0 eV. It is already over 1 at 0.3 eV, the lowest energy that is looked at, so no onset is given. A clear window, in which it stays under 1 just above the plasmon, is looked for only where the plasmon lies under 5 eV.", "The absorption of a small sphere of it in water has no strong, clear peak between 0.5 and 5 eV, but rises to 55 μm² per μm³ by 5 eV. The sphere's plasmon needs ε₁ near −3.5 and a small ε₂.", "The remaining notes are on the crystal's structure and ground state.", "The magnetic order is undecided, since the lowest states are too close to rank with confidence. DFT often gives a metal weak moments that the real one lacks, so this one's may not be real."]}, "run_times": {"this_property": ["r²SCAN single point with independent-particle optics (6 atoms, 1,024 k-points, 102 bands, k·p interpolation between the k-points, spin-polarised): 67 s on 4 vCPUs (AMD EPYC)."]}}